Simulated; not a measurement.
{"formula": "Sc5RuIn2", "space_group": "Pbam", "property": "Mössbauer parameters", "of": {"nucleus": "99Ru"}, "method": {"name": "r²SCAN", "program": "dft", "known_error": "In our tests its isomer shifts missed 11 measured ones by 0.06 mm/s on average, of a range of 1.9."}, "notes": ["The parameters are for atoms at rest. Velocities are for the γ ray of 89.4 keV. The coupling is eQVzz, for the excited level's tabulated quadrupole moment Q of +231 mb (Stone, IAEA, INDC(NDS)-0833, 2021).", "The isomer shift is against Ru metal, from the density at the nucleus by a straight line that is fitted to the measured shifts of 11 sites. Four of those are complex ions, which we calculated in salts of our own choice. We haven't compared this nucleus's calculated couplings with measured ones.", "Spin–orbit coupling is left out, which can move the gradients at and beside In. In our tests it moved some heavy elements' by next to nothing, and Bi's in Bi₂Se₃ by over half."], "caution": "The crystal's structure or ground state is in some doubt; see the notes after the results.", "values": {"sites": {"Ru": {"isomer_shift_mm_per_s": 0.18, "quadrupole_coupling_mm_per_s": -0.76, "Vzz_1e21_V_per_m2": -9.85, "asymmetry": 0.48, "Vzz_axis": "at 83° to its shortest bond (to Sc)"}}}, "structure": {"cell": {"a": 6.234, "b": 11.776, "c": 4.685}, "sites": [["Sc", "2a", 0, 0, 0], ["Sc", "4g", 0.1099, 0.2822, 0], ["Sc", "4h", 0.167, 0.5943, 0.5], ["Ru", "2c", 0, 0.5, 0], ["In", "4h", 0.1339, 0.8503, 0.5]], "relaxed_in": "r²SCAN", "starting_structure": "a guess, made by putting other elements into a known structure and scaling its cell"}, "ground_state": {"method": "r²SCAN", "program": "dft", "energy_above_hull_meV_per_atom": 53, "magnetic_order": "none"}, "notes_on_the_results": {"notes": ["By Löwdin's projections, Ru's d orbitals hold 7.58 electrons, and dxy + dx²−y² − (dxz + dyz)/2 − dz² is 0.00, with z along the axis of Vzz. These counts move charge from anions to cations, so they compare only between sites with like neighbours, and to about 0.03 electron. A positive imbalance makes Vzz more positive, but uneven p orbitals, which aren't counted, often outweigh it.", "The remaining notes are on the crystal's structure and ground state.", "The crystal's relaxation moved far from the starting structure."]}, "run_times": {"this_property": ["r²SCAN single point with electric field gradients, 2 runs (16 atoms): 13 s (252 k-points) and 49 s (560 k-points) on 16 vCPUs (Intel Xeon).", "r²SCAN single point (16 atoms, 252 k-points): 22 s on 16 vCPUs (Intel Xeon).", "Together these used 22 vCPU-minutes."]}}